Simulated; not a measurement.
{"formula": "V4W", "space_group": "R-3m", "property": "relaxed structure and formation energy", "method": {"name": "r²SCAN", "program": "dft", "known_error": "On magnetic metals in our tests, it missed measured formation enthalpies by 0.08 eV per atom and volumes by 2% on average."}, "notes": ["A learned potential took the relaxation's first steps, and DFT finished it. No distortion of lower symmetry was looked for, except any that an order of spins or orbitals brings, so the crystal may be unstable against one.", "The values with spin–orbit coupling rest on a further run, with no atom moved and the spins started along c. All the others leave it out.", "The hull is built from a list of measured and predicted phases of these elements, in the same method. Most of those were relaxed by a learned potential and then loosely by DFT, which in a few left the potential's cell as it was.", "In our tests the cohesive energies of 22 transition metals missed by 0.4 eV per atom on average, and a compound carries its elements' errors in proportion.", "The states at the Fermi level are averaged over about 0.1 eV.", "A label such as V1 counts that element's sites, in the structure's order.", "The formation energy is relative to bcc V and bcc W.", "Our list of phases has no other structure of this formula, so none was compared."], "caution": "Some of these results are doubtful; see the notes after them.", "structure": {"cell": {"a": 4.264, "c": 13.153}, "sites": [["V", "6c", 0, 0, 0.1976], ["V", "6c", 0, 0, 0.401], ["W", "3a", 0, 0, 0]], "relaxed_in": "r²SCAN", "before_relaxation": {"source": "a calculated one from the Alexandria database", "space_group": "R-3m", "cell": {"a": 4.301, "c": 13.131}, "sites": [["V", "6c", 0, 0, 0.1982], ["V", "6c", 0, 0, 0.4011], ["W", "3a", 0, 0, 0]]}}, "values": {"formation_energy_eV_per_atom": -0.039, "energy_above_hull_meV_per_atom": 3, "cohesive_energy_eV_per_atom": 5.37, "band_gap_eV": 0.0, "states_at_fermi_level_per_eV_per_atom": 1.25, "unenhanced_sommerfeld_coefficient_mJ_per_K2_per_mol_of_atoms": 2.93, "density_g_per_cm3": 9.32, "volume_Å3_per_atom": 13.81, "magnetic_order": "antiferromagnetic", "kind_of_order_is_decided_in_this_method": false, "net_moment_μB_per_formula_unit": 0.0, "formation_energy_with_spin_orbit_eV_per_atom": -0.033, "band_gap_with_spin_orbit_eV": 0.0, "states_at_fermi_level_with_spin_orbit_per_eV_per_atom": 1.27, "dimensions_of_bonding": 3, "is_polar": false, "nearest_neighbours_Å": {"V–V": 2.59, "V–W": 2.6}, "neighbours": {"V1": "10 V (7 at 2.59 to 2.68 and 3 at 3.00 Å) and 4 W (1 at 2.60 and 3 at 3.04 Å)", "V2": "11 V (5 at 2.60 to 2.68 and 6 at 3.00 to 3.04 Å) and 3 W at 2.62 Å", "W": "14 V (2 at 2.60, 6 at 2.62 and 6 at 3.04 Å)"}, "lowest_mixture_of_other_formulas": [{"formula": "V9W", "space_group": "P2_1/m", "share_of_atoms": 0.571, "formation_energy_eV_per_atom": -0.027, "structure_is_by_analogy": true}, {"formula": "V2W", "space_group": "P-3m1", "share_of_atoms": 0.429, "formation_energy_eV_per_atom": -0.06, "structure_is_from": "Alexandria"}], "energy_above_that_mixture_meV_per_atom": 3}, "notes_on_the_results": {"notes": ["The relaxed crystal is itself among the listed phases, one from Alexandria.", "The magnetic order is undecided, since the lowest states are too close to rank with confidence. DFT often gives a metal weak moments that the real one lacks, so this one's may not be real."]}, "run_times": {"relaxation_and_ground_state": ["The learned potential PET-OMat, first guess at the structure, which DFT may not use (5 atoms): 11 s on 4 vCPUs (AMD EPYC).", "r²SCAN single point, 13 runs: from 3 s (5 atoms, 448 k-points, light settings) to 5.2 min (5 atoms, 1,600 k-points, spin-polarised) on 4 vCPUs (AMD EPYC), summing to 12 min.", "r²SCAN single point, 2 runs (10 atoms, spin-polarised): 25 s (800 k-points) and 54 s (224 k-points, light settings) on 16 vCPUs (AMD EPYC).", "r²SCAN relaxation, 2 runs (5 atoms, 675 k-points): 24 s (7 steps) and 31 s (6 steps) on 4 vCPUs (AMD EPYC).", "r²SCAN relaxation, 2 runs: 16 s (5 atoms, 1,600 k-points, 5 steps) and 69 s (10 atoms, 338 k-points, spin-polarised, 7 steps) on 16 vCPUs (AMD EPYC).", "r²SCAN single point with band energies (10 atoms, 800 k-points, bands at 180 k-points, spin-polarised): 28 s on 16 vCPUs (AMD EPYC).", "r²SCAN single point with density of states (10 atoms, 196 k-points, 1,568-point k-mesh for the density of states, spin-polarised): 16 s on 16 vCPUs (AMD EPYC).", "r²SCAN+SOC single point with density of states (10 atoms, 196 k-points, 1,568-point k-mesh for the density of states): 1.9 min on 16 vCPUs (AMD EPYC).", "Together these used 2.3 vCPU-hours."]}}